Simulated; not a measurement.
{"formula": "WN2", "space_group": "Fd-3m", "property": "point defect", "of": {"defect": "interstitial H"}, "method": {"name": "HSE06 supercell at one k-point, with the atoms held where r²SCAN left them after a search in PBEsol, and corrected for its size", "program": "VASP 6.6.1, with our DFT code for the band gap and the permittivities, and pydefect 0.10.1 for the correction", "known_error": "Hydrogen's levels were 0.09 eV from measured ones on average in eight semiconductors."}, "notes": ["Charges from +1 to −1 were calculated, in a supercell of 48 atoms whose images lie 12.0 Å apart. There, at one mean-value k-point, away from Γ, VASP relaxed eight defect structures with PBEsol, and then, with r²SCAN, the best at each charge that the defect held. A relaxation stops, often at its first step in the second functional, once it is predicted to gain under 4 meV more in the first or 8 meV in the second, and that gain is counted. One that runs out of steps may have up to 50 meV left. The size correction (after Kumagai and Oba) uses a static permittivity of 24.", "Only the nearest neighbours are listed, so longer bonds may be left out.", "A shallow level's depth isn't the hybrid's own, since the model takes its mass and permittivity from the study in r²SCAN."], "caution": "The crystal's structure or ground state is in some doubt; see the notes after the results.", "structure": {"origin_choice": 2, "cell": {"a": 8.504}, "sites": [["W", "8a", 0.125, 0.125, 0.125], ["N", "16c", 0, 0, 0]], "relaxed_in": "r²SCAN", "starting_structure": "a calculated one from the Materials Project"}, "values": {"host_band_gap_eV": 1.38, "stable_charges": [1, 0], "transition_levels": [{"charges": "+1/0", "above_valence_band_eV": 1.38, "below_conduction_band_eV": 0.0, "kind": "shallow donor"}]}, "ground_state": {"method": "r²SCAN", "program": "our DFT code", "energy_above_hull_meV_per_atom": 166, "magnetic_order": "none"}, "notes_on_the_results": {"notes": ["VASP then ran HSE06 on two of the defect's structures and on the perfect cell, with the atoms held. Those are the states that were stable in r²SCAN or might become so, and the hybrid hasn't tested any other charge. The valence-band top is the perfect cell's highest level, moved by r²SCAN's step from its k-point to the true top, and the gap of 1.4 eV is HSE06's by our DFT code. These values leave out spin–orbit coupling, which narrows the ground state's gap by 0.05 eV.", "As the Fermi level rises through the gap, the defect's charge goes from +1 to 0. (+1/0) is shallow: no deeper state of its electron was found, and a hydrogen-like model with a calculated band mass of 0.23 free-electron masses binds it by under 0.01 eV. No negative state was found to be stable in the gap.", "Counting from the valence-band top, the study from r²SCAN's energies, in the same gap, has (+1/0) shallow, under 0.01 eV from the conduction-band bottom by a hydrogen-like model.", "At a charge of +1, it has 1 N at 1.03 Å.", "The remaining notes are on the crystal's structure and ground state.", "The crystal's relaxation moved far from the starting structure.", "The crystal's relaxation began in space group I-42d with 6 atoms in the primitive cell, and ended within 0.03 Å of the higher symmetry of space group Fd-3m.", "Another structure of this formula, one from the Materials Project in space group P6_3/mmc, lies 59 meV per atom below the crystal.", "At its size, the gap in r²SCAN is typically 20 to 40% too narrow, by our tests, and can be under half the real one."]}, "run_times": {"this_property": ["Our DFT code, r²SCAN single point (6 atoms, 6×6×6 k-mesh): 8 s on 4 vCPUs (AMD EPYC).", "Our DFT code, HSE06 single point with band energies (6 atoms, 5×5×5 k-mesh, bands at 1 k-point): 33 s on 16 vCPUs (AMD EPYC).", "Our DFT code, HSE06 single point (6 atoms, 5×5×5 k-mesh): 28 s on 16 vCPUs (AMD EPYC).", "Our DFT code, r²SCAN single point with band energies (6 atoms, 5×5×5 k-mesh, bands at 4 k-points): 5 s on 4 vCPUs (AMD EPYC).", "Our DFT code, r²SCAN DFPT Γ-point phonons, permittivity and Born charges with their ground state (6 atoms, 5×5×5 k-mesh, 8×8×8 k-mesh for the density and further k-points of its own for the field's response): 36 s on 16 vCPUs (AMD EPYC).", "pydefect, finite-size charge corrections, 10 runs: 2 to 3 s each on 4 vCPUs, summing to 22 s.", "Its runs, timed or not, include those on the perfect crystal, and the semilocal search for the defect's structures."]}}